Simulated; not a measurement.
{"formula": "BaAgAuGeS4", "space_group": "C2", "property": "refractive index and optical absorption", "method": {"name": "r²SCAN+rVV10 by independent particles, moved to HSE06's gap, without excitons, local fields, phonons or spin–orbit coupling", "program": "dft", "known_error": "In our tests on 54 crystals with direct gaps over 1.2 eV, it missed the refractive index measured below the gap by 3% on average, while Abbe numbers were about a quarter too high, and absorption near the edge was often only half the measured."}, "notes": ["If p, d or f levels of Au form a band edge, spin–orbit coupling mixes them, which can brighten a weak or forbidden transition, though not one that parity forbids, and can shrink the spread between polarisations.", "The onsets share the error of HSE06's gap. In our tests on 80 compounds of Cu or Ag, HSE06 missed the measured gap by 0.35 eV on average, and was usually too narrow.", "Coordinates of k are in the reciprocal axes of the conventional cell.", "The remaining notes are on the crystal's structure and ground state.", "r²SCAN+rVV10 puts Cu's and Ag's filled d levels too high, so such a compound's gap is typically 0.6 to 1.1 eV too narrow, and can close."], "caution": "Some of these results are doubtful; see the notes after them.", "values": {"refractive_index_at_long_wavelengths": 2.5, "electronic_permittivity": 6.24, "refractive_index_at_589_nm": 2.67, "refractive_index_at_589_nm_by_polarisation": {"along b": 2.56, "nearly perpendicular to the bc plane": 2.7, "at 5° from c": 2.76}, "birefringence_at_long_wavelengths": 0.153, "birefringence_at_589_nm": 0.195, "abbe_number": null, "onset_of_direct_absorption_at_1_per_μm_eV": 2.69, "onset_above_band_gap_eV": 1.19, "onset_of_direct_absorption_at_10_per_μm_eV": 3.3, "direct_absorption_at_589_nm_per_μm": 0.37, "efficiency_of_an_ideal_solar_cell_0.5_μm_thick_by_direct_absorption_percent": 11.7}, "structure": {"cell": {"a": 9.522, "b": 8.074, "c": 6.59, "beta": 130.75}, "sites": [["Ag", "2a", 0, 0, 0], ["Ba", "2b", 0, 0.3073, 0.5], ["Au", "2a", 0, 0.6407, 0], ["Ge", "2b", 0, 0.8124, 0.5], ["S", "4c", 0.1765, 0.6514, 0.8682], ["S", "4c", 0.1816, 0.9718, 0.486]], "relaxed_in": "r²SCAN+rVV10", "starting_structure": "a calculated one from the Open Quantum Materials Database"}, "ground_state": {"method": "r²SCAN+rVV10", "program": "dft", "energy_above_hull_meV_per_atom": 10, "magnetic_order": "none"}, "notes_on_the_results": {"notes": ["Every transition is moved up by 0.60 eV, which makes the least direct gap 1.50 eV, as in HSE06. That is also its band gap.", "The transition across r²SCAN+rVV10's least direct gap, at the zone-boundary point k = (0, 1, 0), is weak: its Kane energy 2|p|²/m is 0.12 eV, as a mean over polarisations. The first transition at that point whose mean Kane energy is 1 eV or more lies 1.66 eV higher.", "Direct absorption that is under 1 per μm, but can still matter in a thick piece, begins at the least direct gap of 1.50 eV.", "Some polarisation reaches 1 per μm at 2.50 eV, and at 2.88 eV all of them do, a spread of 0.38 eV. The first polarisation lies at 16° from c and the last at 23° from a, 88° apart.", "Up to 9 eV, the mean ε₂, smoothed, has peaks of 7.5 at 5.1 eV and 8.1 at 6.7 eV.", "Light of 589 nm lies above the direct gap, so the index there is the real part of a complex one, which we haven't tested and which can change fast with the wavelength. The mean index rises by 0.1602 from 656 to 486 nm, for an Abbe number of 10.5, which doesn't count, since the crystal absorbs at or near those wavelengths.", "Sunlight (AM1.5G) offers 28.8 mA/cm² above the band gap of 1.50 eV, of which a film 500 nm thick on a mirror, with no reflection at its front, absorbs 10.7. With only the radiative loss of a perfect absorber with that gap, a film's efficiency would be 11.7%."]}, "run_times": {"this_property": ["HSE06 single point with band energies (8 atoms, 100 k-points, bands at 2 k-points): 37 s on 16 vCPUs (AMD EPYC).", "r²SCAN+rVV10 single point with independent-particle optics, 2 runs (8 atoms, 180 k-points): 41 s (1 k-point for the optics, 18 empty bands) and 6.9 min (41 empty bands) on 4 vCPUs (AMD EPYC).", "Together these used 40 vCPU-minutes."]}}